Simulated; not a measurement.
{"formula": "CeFeSiN", "space_group": "P4/nmm", "property": "plasma frequency and Fermi velocity", "method": {"name": "r²SCAN", "program": "The DFT code and BoltzTraP2 26.3.1", "known_error": "In our tests on 28 metals, its plasma frequencies missed the measured ones by 13% in the median and were mostly too high, most of all in the magnets Fe and FeSn, at 1.7 and 2.6 times the measured."}, "notes": ["BoltzTraP2 interpolated the bands from 168 irreducible k-points. The sums over the Fermi surface are at 300 K, without spin–orbit coupling. The plasma frequency is Drude's, unscreened. All electrons are taken to have one mean free path λ, which isn't calculated. Correlations that make electrons heavier are left out.", "These are the figures of the magnetic order that is given, and can change much with that order.", "Where Ce's 4f states lie at the Fermi level, their correlation can make the real velocity and plasma frequency far lower.", "The remaining notes are on the crystal's structure and ground state.", "r²SCAN leaves the 4f electron of trivalent Ce at the Fermi level, which can make an insulator a metal. A partly filled 4f shell has several states in r²SCAN, and a calculation can end in one that is up to 0.1 eV per atom above the lowest.", "r²SCAN can give a metal moments that are too large, or that the real one lacks, and can choose the wrong order."], "structure": {"origin_choice": 2, "cell": {"a": 3.734, "c": 8.538}, "sites": [["Ce", "2c", 0.25, 0.25, 0.3461], ["Fe", "2a", 0.75, 0.25, 0], ["Si", "2c", 0.25, 0.25, 0.8362], ["N", "2c", 0.25, 0.25, 0.6281]], "relaxed_in": "r²SCAN", "starting_structure": "a calculated one from the Alexandria database"}, "values": {"plasma_frequency_eV": 2.23, "rms_fermi_velocity_1e5_m_per_s": 1.9, "resistivity_times_mean_free_path_1e-16_ohm_m2": 24.2, "lowest_plasma_frequency_eV": 1.66, "highest_plasma_frequency_eV": 2.47, "resistivity_times_mean_free_path_along_best_axis_1e-16_ohm_m2": 19.3, "resistivity_times_mean_free_path_along_worst_axis_1e-16_ohm_m2": 48.3, "spin_polarisation_of_current_percent": 29}, "ground_state": {"method": "r²SCAN", "program": "dft", "energy_above_hull_meV_per_atom": 0, "magnetic_order": "ferromagnetic"}, "notes_on_the_results": {"notes": ["The plasma frequency is 2.47 eV in the ab plane and 1.66 along c, with a root mean square of 2.23.", "The resistivity times λ is 19.3 × 10⁻¹⁶ Ω m² in the ab plane and 48.3 along c, with a harmonic mean of 24.2.", "The mean plasma frequency is 1.79 eV for the majority spin and 1.33 eV for the minority spin, which add in squares. In these sums the two spins have 0.73 and 0.05 states per eV and atom, with root-mean-square velocities of 1.58 and 4.36 × 10⁵ m/s. With one relaxation time, the current's spin polarisation is 29%, in favour of the majority spin."]}, "run_times": {"this_property": ["r²SCAN single point with band energies, 3 runs (8 atoms, 784 k-points, spin-polarised): from 18 s (bands at 168 k-points) to 57 s (bands at 320 k-points) on 16 vCPUs, summing to 1.8 min.", "BoltzTraP2, band interpolation and Boltzmann transport, 2 runs (8 atoms, 9 bands): 5 s (72 irreducible k-points) and 5 s (168 irreducible k-points) on 4 vCPUs (AMD EPYC).", "Together these used 30 vCPU-minutes."]}}